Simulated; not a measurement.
{"formula": "C11H13N5O4S", "space_group": "P-1", "property": "effective masses", "method": {"name": "r²SCAN+rVV10 without spin–orbit coupling or phonons, as the bare bands' conductivity masses, averaged over each edge's carriers at 300 K", "program": "The DFT code and BoltzTraP2 26.3.1"}, "notes": ["A carrier's mass is the harmonic mean over directions.", "The distance to the next band is the least at one k-point, among the states within 0.1 eV of the edge.", "A density-of-states mass gives the effective density of states at 300 K, and can lie under the conductivity mass where a band isn't parabolic.", "Values are capped at 50 mₑ. A heavier mass is only rough, and the interpolation's noise can make it far too light.", "Coordinates of k are in the reciprocal axes of the conventional cell.", "The remaining notes are on the crystal's structure and ground state.", "In a crystal of molecules, the gap in r²SCAN+rVV10 was typically 35 to 45% narrower than by G₀W₀ in our tests."], "structure": {"cell": {"a": 8.064, "b": 8.334, "c": 10.539, "alpha": 96.35, "beta": 105.13, "gamma": 108.11}, "sites": [["C", "2i", 0.0154, 0.2741, 0.4879], ["C", "2i", 0.0267, 0.1745, 0.8921], ["C", "2i", 0.0574, 0.9895, 0.1917], ["C", "2i", 0.0715, 0.7543, 0.0416], ["C", "2i", 0.2074, 0.4231, 0.6894], ["C", "2i", 0.2398, 0.08, 0.2121], ["C", "2i", 0.2406, 0.973, 0.5305], ["C", "2i", 0.2546, 0.8444, 0.0628], ["C", "2i", 0.253, 0.5085, 0.5037], ["C", "2i", 0.3023, 0.5967, 0.3071], ["C", "2i", 0.3433, 0.0086, 0.1501], ["H", "2i", 0.0036, 0.6297, 0.973], ["H", "2i", 0.0213, 0.9559, 0.7595], ["H", "2i", 0.1546, 0.0246, 0.4619], ["H", "2i", 0.1712, 0.6147, 0.2708], ["H", "2i", 0.3065, 0.9081, 0.4751], ["H", "2i", 0.3067, 0.2071, 0.2773], ["H", "2i", 0.2927, 0.4694, 0.2615], ["H", "2i", 0.3328, 0.7903, 0.0131], ["H", "2i", 0.3414, 0.0736, 0.6141], ["H", "2i", 0.3849, 0.5477, 0.8725], ["H", "2i", 0.4096, 0.6955, 0.2854], ["H", "2i", 0.3969, 0.9661, 0.8491], ["H", "2i", 0.4154, 0.7924, 0.7553], ["O", "2i", 0.1324, 0.8538, 0.5923], ["O", "2i", 0.3296, 0.1777, 0.8509], ["O", "2i", 0.3481, 0.3838, 0.0483], ["O", "2i", 0.3576, 0.6212, 0.4519], ["N", "2i", 0.0586, 0.2861, 0.6199], ["N", "2i", 0.1067, 0.3793, 0.4224], ["N", "2i", 0.2596, 0.4514, 0.8277], ["N", "2i", 0.3101, 0.5399, 0.6381], ["N", "2i", 0.4769, 0.9012, 0.8285], ["S", "2i", 0.2527, 0.2884, 0.9117]], "relaxed_in": "r²SCAN+rVV10", "starting_structure": "a measured one from the Crystallography Open Database"}, "values": {"electron_mass_mₑ": 13, "electron_masses_by_direction_mₑ": {"at 28° from the normal to the bc plane": 8.6, "at 16° from c": 12, "at 7° from the normal to the ac plane": 44}, "electron_density_of_states_mass_mₑ": 9.2, "effective_density_of_conduction_states_at_300_K_per_cm3": 7e+20, "conduction_bottom_at": "zone-boundary point k = (0.5, 0, 0)", "distance_to_the_next_conduction_band_eV": 0.02, "hole_mass_mₑ": 10, "hole_masses_by_direction_mₑ": {"at 17° from a": 4.2, "at 2° from b": 17, "normal to the ab plane": "over 50"}, "hole_density_of_states_mass_mₑ": 7.7, "effective_density_of_valence_states_at_300_K_per_cm3": 5.4e+20, "valence_top_at": "Γ", "distance_to_the_next_valence_band_eV": 0.17}, "ground_state": {"method": "r²SCAN+rVV10", "program": "dft", "energy_above_hull_meV_per_atom": 229, "magnetic_order": "none"}, "notes_on_the_results": {"notes": ["Holes, whose edge lies at Γ: 4.18 mₑ at 17° from a, 17.3 at 2° from b and 300 normal to the ab plane, with a harmonic mean of 9.99. Their density-of-states mass, with all bands and valleys, is 7.70 mₑ. At the edge's own wavevector, the next band lies 0.35 eV lower. Among the states within 0.1 eV of the edge, that vertical distance falls to about 0.17 eV."], "on_the_method": {"known_error": "We have no test on crystals of molecules or on bands as narrow as its electrons' and holes', whose masses depend strongly on the functional, and whose real carriers often hop as small polarons."}}, "run_times": {"this_property": ["r²SCAN+rVV10 single point with band energies, 4 runs (68 atoms, 18 k-points): from 57 s (bands at 51 k-points) to 2.0 min (bands at 320 k-points) on 16 vCPUs (Intel Xeon), summing to 6.3 min.", "BoltzTraP2, band interpolation and Boltzmann transport (68 atoms, 8 bands, 296 irreducible k-points): 4 s on 4 vCPUs (AMD EPYC).", "Together these used 1.7 vCPU-hours."]}}